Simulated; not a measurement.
{"formula": "Cu6GaO8", "space_group": "Fm-3m", "property": "magnetocrystalline anisotropy and orbital moments", "method": {"name": "r²SCAN with spin–orbit coupling, by second variation with a local stand-in for r²SCAN's exchange–correlation kernel in the spins' response", "program": "dft", "known_error": "On 20 ferromagnetic metals in our tests, given their measured structures and orders, it had the measured easy direction for 15 and the anisotropy constant within a factor of two for 10, but another order can reverse its sign."}, "notes": ["These values belong to the calculated collinear order, which may well not be the real one, and another order would have others.", "The finest k-mesh has 1,728 points, with 107 empty bands and a smearing of 0.1 eV.", "In the calculated order, spins are opposed in half of the Cu–Cu pairs at 3.19 Å and in all at 4.51 Å. The real crystal's pattern can be another.", "The remaining notes are on the crystal's structure and ground state.", "Without a U, r²SCAN can turn an insulating oxide or halide with moments into a metal.", "r²SCAN can give a metal moments that are too large, or that the real one lacks, and can choose the wrong order."], "caution": "The crystal's structure or ground state is in some doubt; see the notes after the results.", "structure": {"cell": {"a": 9.011}, "sites": [["Cu", "24d", 0, 0.25, 0.25], ["Ga", "4a", 0, 0, 0], ["O", "32f", 0.1386, 0.1386, 0.1386]], "relaxed_in": "r²SCAN", "starting_structure": "a calculated one, made by putting other elements into a structure from the Materials Project or the Crystallography Open Database and relaxing it with the learned potential PET-OMat"}, "values": {"anisotropy_constant_MJ_per_m3": null}, "ground_state": {"method": "r²SCAN", "program": "dft", "energy_above_hull_meV_per_atom": 68, "magnetic_order": "ferrimagnetic", "kind_of_order_is_decided_in_this_method": false}, "notes_on_the_results": {"notes": ["None of the figures below is given as a value, since it is an oxide or a halide that comes out as a metal, which is often false and then spoils the anisotropy.", "Spin–orbit coupling is added to the collinear state by second variation. In r²SCAN the spin moments within atomic spheres are Cu −0.45 to 0.57; O 0.21, 0.00 and −0.04 μB. The net spin moment gives μ₀M = 0.06 T.", "The easiest direction comes out as [0 1 −1]. Spins along [1 0.58 0.58] cost 14.85 meV per magnetic atom more, and along [1 −0.87 −0.87], the hardest, 15.02. The barrier between the first two is K = 65.10 MJ/m³, to within about 0.33 from the k-points and their smearing. The order has less symmetry than the crystal, and these directions are for one of its domains.", "Orbital moments within atomic spheres, in second variation, with the spins along [0 1 −1] and then along [1 0.58 0.58], and positive where parallel to the atom's spin: Cu 0.026 and 0.022 μB.", "The remaining notes are on the crystal's structure and ground state.", "The magnetic order is undecided, since most of the net moment is that of Cu spins, alone or in chains or layers, on which the other spins' couplings largely cancel, and no order was obtained that differs only in that these alternate.", "In its magnetic order, a distortion strains the crystal by up to 2.1% and shifts atoms by up to 0.08 Å, which is averaged out in the structure that is given."]}, "run_times": {"this_property": ["r²SCAN single point with force-theorem magnetic anisotropy, 2 runs (15 atoms, 6×6×6 k-mesh, spin-polarised): 72 s and 3.5 min (12×12×12 k-mesh for the non-self-consistent bands) on 16 vCPUs (AMD EPYC).", "pymatgen, Ewald sums of magnetic dipoles: 1 s on 4 vCPUs (Intel Xeon).", "Together these used 74 vCPU-minutes."]}}